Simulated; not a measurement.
{"formula": "KNaFeSi4O10", "space_group": "P-1", "property": "electric field gradients and quadrupole couplings", "method": {"name": "r²SCAN+U (U = 2.5 eV on Fe)", "program": "dft", "known_error": "In our tests on 74 crystals, none a known magnet or with a U, 83 quadrupole couplings lay typically 10% from the measured ones, but small ones can be far off, and in four salts with nearly degenerate d orbitals Fe's Mössbauer splittings were mostly 1.6 to 3 times too large."}, "notes": ["The gradients are for atoms at rest. Vzz is the tensor's principal value of largest size. A coupling is the size of eQVzz/h, for the isotope's tabulated quadrupole moment Q (Stone, IAEA, INDC(NDS)-0833, 2021). A site's number counts its element's sites in the structure's order.", "The gradients are those of the magnetic state, whose order, uneven filling of the orbitals or slight distortion can give a site a gradient or an asymmetry that the structure's symmetry forbids. Where it makes a site's atoms differ, the largest is given. An NQR line leaves out the hyperfine field of that order, which would split it.", "The remaining notes are on the crystal's structure and ground state.", "In our tests on oxides, the gap in r²SCAN with a U missed measured ones by 0.5 eV on average, and was about as often too wide as too narrow.", "r²SCAN+U can choose the wrong magnetic order, or give one to a crystal that really has none."], "caution": "Some of these results are doubtful; see the notes after them.", "values": {"sites": {"K": {"Vzz_1e21_V_per_m2": 2.36, "asymmetry": 0.35, "isotope": "39K", "quadrupole_coupling_size_MHz": 3.44, "highest_NQR_line_MHz": 1.76}, "Na": {"Vzz_1e21_V_per_m2": -1.55, "asymmetry": 0.91, "Vzz_axis": "along a", "isotope": "23Na", "quadrupole_coupling_size_MHz": 3.89, "highest_NQR_line_MHz": 2.2}, "Fe": {"Vzz_1e21_V_per_m2": 13.2, "asymmetry": 0.72}, "Si1": {"Vzz_1e21_V_per_m2": -3.02, "asymmetry": 0.21}, "Si2": {"Vzz_1e21_V_per_m2": -3.55, "asymmetry": 0.09}, "Si3": {"Vzz_1e21_V_per_m2": -3.32, "asymmetry": 0.01}, "Si4": {"Vzz_1e21_V_per_m2": -3.74, "asymmetry": 0.08}, "O1": {"Vzz_1e21_V_per_m2": 3.86, "asymmetry": 0.52, "isotope": "17O", "quadrupole_coupling_size_MHz": 2.39, "highest_NQR_line_MHz": 0.685}, "O2": {"Vzz_1e21_V_per_m2": 8.14, "asymmetry": 0.31, "isotope": "17O", "quadrupole_coupling_size_MHz": 5.04, "highest_NQR_line_MHz": 1.49}, "O3": {"Vzz_1e21_V_per_m2": 7.68, "asymmetry": 0.37, "isotope": "17O", "quadrupole_coupling_size_MHz": 4.75, "highest_NQR_line_MHz": 1.39}, "O4": {"Vzz_1e21_V_per_m2": 4.86, "asymmetry": 0.68, "isotope": "17O", "quadrupole_coupling_size_MHz": 3.01, "highest_NQR_line_MHz": 0.838}, "O5": {"Vzz_1e21_V_per_m2": 7.77, "asymmetry": 0.49, "isotope": "17O", "quadrupole_coupling_size_MHz": 4.81, "highest_NQR_line_MHz": 1.38}, "O6": {"Vzz_1e21_V_per_m2": 8.64, "asymmetry": 0.15, "isotope": "17O", "quadrupole_coupling_size_MHz": 5.35, "highest_NQR_line_MHz": 1.6}, "O7": {"Vzz_1e21_V_per_m2": 7.63, "asymmetry": 0.36, "isotope": "17O", "quadrupole_coupling_size_MHz": 4.73, "highest_NQR_line_MHz": 1.38}, "O8": {"Vzz_1e21_V_per_m2": 4.61, "asymmetry": 0.55, "isotope": "17O", "quadrupole_coupling_size_MHz": 2.85, "highest_NQR_line_MHz": 0.814}, "O9": {"Vzz_1e21_V_per_m2": 3.94, "asymmetry": 0.51, "isotope": "17O", "quadrupole_coupling_size_MHz": 2.44, "highest_NQR_line_MHz": 0.7}, "O10": {"Vzz_1e21_V_per_m2": 9.0, "asymmetry": 0.14, "isotope": "17O", "quadrupole_coupling_size_MHz": 5.57, "highest_NQR_line_MHz": 1.66}}}, "structure": {"cell": {"a": 6.99, "b": 8.118, "c": 9.952, "alpha": 104.68, "beta": 101.24, "gamma": 114.37}, "sites": [["K", "2i", 0.1742, 0.3067, 0.0096], ["Na", "2i", 0.2485, 0.7823, 0.4093], ["Fe", "2i", 0.2503, 0.1992, 0.5918], ["Si", "2i", 0.1024, 0.8674, 0.7283], ["Si", "2i", 0.2537, 0.5847, 0.7849], ["Si", "2i", 0.3275, 0.1278, 0.2709], ["Si", "2i", 0.424, 0.8051, 0.1316], ["O", "2i", 0.0853, 0.908, 0.5797], ["O", "2i", 0.0865, 0.6561, 0.7115], ["O", "2i", 0.0946, 0.1296, 0.2079], ["O", "2i", 0.147, 0.355, 0.7173], ["O", "2i", 0.2789, 0.9175, 0.1592], ["O", "2i", 0.2925, 0.648, 0.9618], ["O", "2i", 0.3323, 0.0372, 0.8639], ["O", "2i", 0.3941, 0.1458, 0.4377], ["O", "2i", 0.4371, 0.6981, 0.2427], ["O", "2i", 0.4934, 0.6991, 0.7651]], "relaxed_in": "r²SCAN+U (U = 2.5 eV on Fe)", "starting_structure": "a measured one from the Crystallography Open Database"}, "ground_state": {"method": "r²SCAN+U", "program": "dft", "energy_above_hull_meV_per_atom": 0, "magnetic_order": "ferromagnetic", "kind_of_order_is_decided_in_this_method": false}, "notes_on_the_results": {"notes": ["Where the asymmetry is near 1, Vzz's sign and axis say little.", "The remaining notes are on the crystal's structure and ground state.", "The lowest calculated mixture of competing phases rests on the fitted energy of Fe, with which that metal's compounds are usually off by 0.1 eV for each of its atoms, and seldom by over 0.3. Alloys and other metal-rich compounds of Fe are left out in r²SCAN+U, and one of them might lower the mixture.", "The magnetic order is undecided, since the lowest states are too close to rank with confidence.", "The electrons with a U may settle in several states, and this is the lowest that a search found in this cell."]}, "run_times": {"this_property": ["r²SCAN+U single point with electric field gradients (34 atoms, 96 k-points, spin-polarised): 1.7 min on 16 vCPUs (AMD EPYC)."]}}